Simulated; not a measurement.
{"formula": "Ba2CaF6", "space_group": "Immm", "property": "point defect", "of": {"defect": "La on Ba's site"}, "method": {"name": "r²SCAN supercell at one k-point, searched from several starting structures in PBEsol, relaxed in VASP, given its energies by single points in our DFT code, corrected for its size, and set against HSE06's band edges", "program": "VASP 6.6.1 for the supercells' structures, with our DFT code for their energies, our DFT code for the band edges and the permittivity, and pydefect 0.10.1 for the correction", "known_error": "Twenty donors' levels were 0.15 eV from measured ones on average, but the seven deeper than 0.1 eV were 0.4 off and the worst 1.4; formation energies were 0.5 eV off for Schottky and Frenkel pairs, nearly all in halides, and a like calculation of neutral oxygen vacancies was 0.8 eV off. All those tests but the oxygen vacancies' had VASP's energies for the supercells, and not our DFT code's. The cells weren't relaxed again in our DFT code, which would usually change the energies only slightly."}, "notes": ["Charges from +1 to −3 were calculated, in a supercell of 72 atoms whose images lie 10.3 Å apart. There, at one mean-value k-point, away from Γ, VASP relaxed 22 defect structures with PBEsol, and then, with r²SCAN, the best at each charge that the defect held. A relaxation stops, often at its first step in the second functional, once it is predicted to gain under 4 meV more in the first or 8 meV in the second, and that gain is counted. One that runs out of steps may have up to 50 meV left. The size correction (after Kumagai and Oba) uses a static permittivity of 7.6 to 11.1 by axis.", "Where La has a partly filled d or f shell, its levels are less sure, since r²SCAN misplaces such a shell.", "The remaining notes are on the crystal's structure and ground state.", "The gap of a halide in r²SCAN is typically 25 to 35% too narrow, by our tests."], "caution": "Some of these results are doubtful; see the notes after them.", "structure": {"cell": {"a": 4.219, "b": 5.993, "c": 12.493}, "sites": [["Ba", "4i", 0, 0, 0.3368], ["Ca", "2a", 0, 0, 0], ["F", "4h", 0, 0.278, 0.5], ["F", "8l", 0, 0.2347, 0.1536]], "relaxed_in": "r²SCAN", "starting_structure": "a calculated one from the Alexandria database"}, "values": {"host_band_gap_eV": 8.66, "stable_charges": [1, 0], "further_charges_may_be_stable": true, "transition_levels": [{"charges": "+1/0", "above_valence_band_eV": null, "below_conduction_band_eV": null}], "formation_energy_with_fermi_level_at_valence_band_top_eV": {"+1": -7.09, "0": null, "-2": 17.06, "-3": 25.7}, "formation_energy_with_fermi_level_in_mid_gap_eV": -2.76, "growth_for_these_energies": {"favours_the_defect": "most", "chemical_potentials_from_elements_at_0_K_eV": {"La": 0.0, "Ba": -0.45}, "in_equilibrium_with": ["the phases into which the crystal would decompose, in its place", "elemental La", "solid BaF₂ from the Materials Project", "solid Ba₄La₃F₁₇ (structure by analogy)"]}, "unpaired_electrons": {"+1": 0, "0": 1}}, "ground_state": {"method": "r²SCAN", "program": "our DFT code", "energy_above_hull_meV_per_atom": 43, "magnetic_order": "none"}, "notes_on_the_results": {"notes": ["Aligned by the mean electrostatic potential, HSE06's valence-band top lies 1.02 eV below r²SCAN's, and its conduction-band bottom 0.39 eV above r²SCAN's, whose gap is 7.25 eV with the supercell's settings. Unless it is said below, a deep level stays put while those edges move, so its depth changes by that edge's shift.", "The formation energies and levels are from single points in our DFT code with r²SCAN, at the same k-point, on the structures that VASP relaxed: the perfect cell's and the defect's at charges of +1, 0, −1, −2 and −3, and also as the trapped electron distorts it. The elements' energies are our DFT code's too, as the chemical potentials are. The structures, the spins, the orbitals that decide which states count and the relaxation that follows a capture are VASP's. So are r²SCAN's own gap and band edges above.", "It isn't known whether the defect can turn negative.", "At a charge of +1, it has 8 F at 2.41 to 2.48 Å, where Ba had 8 F at 2.63 to 2.69 Å. At a charge of 0 the defect has the localised electron. 99% of its orbital is on one La. The La's 8 bonds to F, of 2.41 to 2.48 Å, lengthen by between 0.15 and 0.21 Å.", "These energies put the crystal 43 meV per atom above its competing phases of other formulas, so it is taken as level with them, which narrows the chemical potentials' range or fixes them.", "The following capture's numbers are only for information, and aren't settled, since the energy of one of its two charges isn't. At a charge of 0 the defect can capture a hole from the valence-band top, which frees 6.11 eV. The atoms then move, by 2.8 amu^½ Å in mass-weighted distance, and give 1.93 eV to phonons, so the emission peaks at 4.18 eV. Of that relaxation, 0.63 eV is the correction for the cell's size, mostly for the ions' polarisation beyond it. The motion and its forces are only those within the cell. By the forces that set off that motion, the phonons' mean energy is 41 meV, and so the Huang–Rhys factor is 48. That makes the band 0.66 eV wide at half its height in the cold, and 0.81 eV at 300 K. The two states' parabolas cross 2.3 eV up, which is the classical barrier to capture without light. Any error in HSE06's gap passes into these energies.", "At a charge of 0 the electron settles on La, whose empty 4f levels r²SCAN puts too low, so that charge's energy and levels aren't settled.", "These numbers aren't settled, and are only for information. With the Fermi level at the valence-band top, the formation energy came out at −0.98 eV at a charge of 0. A localised carrier's energy is from an orbital of the distorted cell without it, and moves with its band edge from r²SCAN to HSE06. Counted from the valence-band top, the runs put the level (+1/0) at 6.11 eV.", "With the Fermi level at the valence-band top, the formation energy is 9.03 eV at a charge of −1. By these runs that charge is never stable, and in a larger cell the defect may not keep it.", "F₂ is taken as no richer than at 1000 K and 1 bar, and all else is at 0 K. With the Fermi level less than 7.09 eV above the valence-band top its energy is below zero, so it would form until it had pushed the Fermi level back.", "Only the nearest neighbours are listed, so longer bonds may be left out. HSE06 often makes so wide a gap too narrow, by a few tenths of an eV or, in the widest, by over 2 eV, so levels may lie further from one edge or both than is given, and one just inside the true gap may be missed. The edges' error also passes into the formation energies of charged states, and of those with a shallow or localised carrier.", "Since r²SCAN puts La's 4f levels too low, the charge of 0 may not be stable at all."]}, "run_times": {"this_property": ["Our DFT code, r²SCAN single point (9 atoms, 64 k-points): 6 s on 4 vCPUs (Intel Xeon).", "Our DFT code, HSE06 single point with band energies (9 atoms, 48 k-points, bands at 5 k-points): 29 s on 16 vCPUs (AMD EPYC).", "Our DFT code, r²SCAN single point with band energies (9 atoms, 135 k-points, bands at 4 k-points): 9 s on 4 vCPUs (Intel Xeon).", "Our DFT code, r²SCAN DFPT Γ-point phonons, permittivity and Born charges with their ground state (9 atoms, 64 k-points, further k-points of its own for the field's response): 17 s on 16 vCPUs (AMD EPYC).", "pydefect, finite-size charge corrections, 31 runs: 2 to 5 s each on 4 vCPUs, summing to 78 s.", "Our DFT code, r²SCAN single point, 7 runs (72 atoms, 1 k-point): from 23 s (charged cell) to 1.9 min (spin-polarised, charged cell) on 4 vCPUs (Intel Xeon), summing to 6.3 min.", "Our DFT code, r²SCAN single point with band energies (9 atoms, 135 k-points, bands at 18 k-points): 9 s on 4 vCPUs (Intel Xeon).", "Its runs, timed or not, include those on the perfect crystal, and any on an element, but not those behind its hull of competing phases."]}}